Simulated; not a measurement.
{"formula": "Cs4PbBr6", "space_group": "R-3c", "property": "the optical frequencies, with the atoms that move in each", "method": {"name": "lattice dynamics at Γ, starting from the crystal as relaxed in revPBE", "program": "our DFT code", "run_in": "revPBE", "as_run": ["Our DFT code calculated the vibrations at Γ by perturbation theory in revPBE, for the relaxed crystal."], "in_general": "The harmonic frequencies at the zone centre of the primitive cell are calculated in the ground state's own method and magnetic order, for a metal or an insulator. They leave out the longitudinal shift, anharmonicity and the rest of the zone, so they can't show that a crystal is stable. Against 15 or more crystals' measurements, r²SCAN's and HSE06's highest frequency was typically 2 or 3% off, more if soft. Our DFT code gives the force constants, or VASP the forces on displaced atoms, from which our own scripts take them. The scripts impose the crystal's symmetry and the acoustic sum rule, and find the modes."}, "notes": ["Our DFT code calculated the vibrations at Γ by perturbation theory in revPBE, for the relaxed crystal."], "caution": "Some of these results are doubtful; see the notes after them.", "values": {"lowest_optical_vibration_at_Γ_in_cm⁻¹": 17, "highest_vibration_at_Γ_without_the_longitudinal_shift_in_cm⁻¹": 109}, "structure": {"cell": {"a": 14.563, "c": 17.987}, "sites": [["Cs", "6a", 0, 0, 0.25], ["Cs", "18e", 0.3765, 0, 0.25], ["Pb", "6b", 0, 0, 0], ["Br", "36f", 0.0303, 0.1873, 0.3998]], "relaxed_in": "revPBE", "starting_structure": "a measured one from the Crystallography Open Database"}, "notes_on_the_results": {"notes": ["Optical vibrations at Γ in cm⁻¹, each with the element that has the largest share of its kinetic energy: 17 (×2, 64% Cs), 23 (95% Cs), 24 (×2, 80% Cs), 27 (56% Cs), 27 (58% Cs), 27 (×2, 48% Br), 28 (×2, 98% Cs), 31 (×2, 64% Cs), 31 (96% Cs), 32 (64% Br), 33 (57% Br), 34 (62% Cs), 35 (95% Br), 36 (×2, 78% Cs), 37 (×2, 95% Cs), 39 (×2, 65% Cs), 40 (78% Cs), 41 (54% Br), 42 (×2, 79% Br), 43 (×2, 66% Cs), 44 (89% Br), 45 (65% Br), 49 (×2, 88% Br), 51 (×2, 64% Br), 51 (×2, 89% Br), 54 (67% Cs), 56 (×2, 77% Br), 60 (×2, 91% Br), 62 (×2, 86% Br), 65 (×2, 94% Br), 66 (59% Br), 72 (99% Br), 72 (100% Br), 73 (53% Cs), 76 (×2, 57% Pb), 80 (48% Pb), 85 (53% Pb), 86 (×2, 100% Br), 89 (×2, 51% Br), 92 (×2, 95% Br), 108 (99% Br), 109 (100% Br). In a polar crystal these are the transverse frequencies.", "The lowest frequency is too near zero to tell whether the crystal would distort, since for such a vibration a real one under 20 cm⁻¹ can't be told from an imaginary one.", "Each element's frequency in cm⁻¹, if one of its atoms moved in every primitive cell, all in step, with the other atoms held, as a root mean square over sites and directions: Cs 39, Pb 63 and Br 62. The root mean square of all the frequencies at Γ, with the three acoustic ones as zero, is 55 cm⁻¹."], "on_the_method": {"caveats": ["The lowest frequency is too near zero to tell whether the crystal would distort, since for such a vibration a real one under 20 cm⁻¹ can't be told from an imaginary one."]}}, "run_times": {"this_calculation": ["Our DFT code, revPBE DFPT Γ-point phonons with their ground state (22 atoms, 3×3×3 k-mesh): 54 s on 16 vCPUs (AMD EPYC)."]}}